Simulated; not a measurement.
{"formula": "La6Ni4RuAl3Sn", "space_group": "P-6m2", "property": "Mössbauer parameters", "of": {"nucleus": "99Ru"}, "method": {"name": "r²SCAN", "program": "dft", "known_error": "In our tests its isomer shifts missed 11 measured ones by 0.06 mm/s on average, of a range of 1.9."}, "notes": ["The parameters are for atoms at rest. Velocities are for the γ ray of 89.4 keV. The coupling is eQVzz, for the excited level's tabulated quadrupole moment Q of +231 mb (Stone, IAEA, INDC(NDS)-0833, 2021).", "The isomer shift is against Ru metal, from the density at the nucleus by a straight line that is fitted to the measured shifts of 11 sites. Four of those are complex ions, which we calculated in salts of our own choice. We haven't compared this nucleus's calculated couplings with measured ones.", "Spin–orbit coupling is left out, which can move the gradients at and beside Sn. In our tests it moved some heavy elements' by next to nothing, and Bi's in Bi₂Se₃ by over half."], "values": {"sites": {"Ru": {"isomer_shift_mm_per_s": 0.13, "quadrupole_coupling_mm_per_s": 0.68, "Vzz_1e21_V_per_m2": 8.79, "asymmetry": 0, "Vzz_axis": "along c"}}}, "structure": {"cell": {"a": 9.596, "c": 4.275}, "sites": [["La", "3j", 0.8268, 0.1732, 0], ["La", "3k", 0.4591, 0.5409, 0.5], ["Ni", "1a", 0, 0, 0], ["Ni", "3j", 0.1759, 0.8241, 0], ["Ru", "1c", "1/3", "2/3", 0], ["Al", "3k", 0.0947, 0.9053, 0.5], ["Sn", "1f", "2/3", "1/3", 0.5]], "relaxed_in": "r²SCAN", "starting_structure": "a calculated one from the Materials Project"}, "ground_state": {"method": "r²SCAN", "program": "dft", "energy_above_hull_meV_per_atom": 36, "magnetic_order": "none"}, "notes_on_the_results": {"notes": ["By Löwdin's projections, Ru's d orbitals hold 7.51 electrons, and dxy + dx²−y² − (dxz + dyz)/2 − dz² is −0.17, with z along the axis of Vzz. These counts move charge from anions to cations, so they compare only between sites with like neighbours, and to about 0.03 electron. A positive imbalance makes Vzz more positive, but uneven p orbitals, which aren't counted, often outweigh it."]}, "run_times": {"this_property": ["r²SCAN single point with electric field gradients (15 atoms, 735 k-points): 36 s on 16 vCPUs (AMD EPYC).", "r²SCAN single point with electric field gradients (15 atoms, 324 k-points): 70 s on 4 vCPUs (AMD EPYC).", "r²SCAN single point (15 atoms, 324 k-points): 2.1 min on 4 vCPUs (Intel Xeon).", "Together these used 23 vCPU-minutes."]}}